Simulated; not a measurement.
{"formula": "Sc3FeC4", "space_group": "Immm", "property": "magnetic moments under pressure", "method": {"name": "r²SCAN, from cells of slightly less and more volume with the shape and atoms relaxed, at 0 K", "program": "dft", "known_error": "In our tests of r²SCAN on three strongly magnetic metals, the net moment's fall with pressure was within 12% of the measured one in two of them, but three times too small in YFe₂, and in 29 crystals whose d ln m/d ln V was 1 or more, another meta-GGA found no magnetic order in half, and typically differed by a factor of two in the rest."}, "notes": ["The remaining notes are on the crystal's structure and ground state.", "r²SCAN can give a metal moments that are too large, or that the real one lacks, and can choose the wrong order."], "caution": "Some of these results are doubtful; see the notes after them.", "values": {"log_moment_slope_with_log_volume": 2.51, "hydrostatic_bulk_modulus_GPa": 171}, "structure": {"cell": {"a": 3.429, "b": 4.368, "c": 11.973}, "sites": [["Sc", "2a", 0, 0, 0], ["Sc", "4j", 0.5, 0, 0.3114], ["Fe", "2c", 0.5, 0.5, 0], ["C", "8l", 0, 0.334, 0.3758]], "relaxed_in": "r²SCAN", "starting_structure": "a measured one from the Crystallography Open Database"}, "ground_state": {"method": "r²SCAN", "program": "dft", "energy_above_hull_meV_per_atom": 0, "magnetic_order": "ferrimagnetic"}, "notes_on_the_results": {"notes": ["With 2% less and more volume (steps of 0.02 in ln V), and the shape and atoms relaxed, in the same magnetic order, the pressure changes by +3.58 and −3.25 GPa, which is a bulk modulus of 171 GPa. Each 1% of volume changes a by 0.38%, b by 0.31% and c by 0.31%.", "The integral of the spin density's size, which is 0.33 μB per atom, changes by −4.97% when squeezed and by +5.06% when stretched, so d ln m/d ln V is 2.51. The net moment changes by −0.002 and +0.001 μB per formula unit.", "Its elastic constants didn't settle whether the structure is mechanically stable, and these results are for it with its symmetry kept.", "The remaining notes are on the crystal's structure and ground state.", "In its magnetic order, a distortion shifts atoms by up to 0.02 Å, which is averaged out in the structure that is given."]}, "run_times": {"this_property": ["r²SCAN relaxation in a fixed cell, 7 runs (16 atoms, 525 k-points, spin-polarised): from 41 s (2 steps) to 68 s (5 steps) on 16 vCPUs (AMD EPYC), summing to 6.5 min."]}}